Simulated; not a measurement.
{"material": "amorphous La₀.₆Zr₀.₄O₁.₇ on SiGe₃", "family": "amorphous insulators on silicon, germanium and other cubic channels", "design": {"channel": "SiGe3", "host": "La", "guest": "Zr", "share": 0.4, "nitrogen": 0}, "what": "one cell of amorphous La₀.₆Zr₀.₄O₁.₇", "formula": "La22Zr15O63", "method": "Quenched from the melt with the learned potential PET-MAD, which also gave the vibrations, and relaxed with its cell in r²SCAN (our DFT code). The gap with vibrations is from one snapshot, so its difference from the gap at rest is noisy. A gap is at Γ. It passes over one filled level for every 20 anions, and up to as many empty ones that are spread over fewer than ten atoms. The optical permittivity is from r²SCAN in VASP.", "check_against_measurements": {"summary": "This method failed its check, against internal photoemission from one group on 12 channels and photoemission from seven groups on silicon. Between channels, a change in the insulator's conduction edge over the channel's valence edge was 0.68 eV off (root mean square), where 0.5 was allowed and predicting no change gives 0.70. A change of insulator was 0.69 eV off for electrons, against 0.64, and 0.87 for holes, against 0.92. Without silica, both were about twice as far off as predicting no change. Against internal photoemission, the conduction edges of insulators other than silica lay 0.5 eV too low on silicon, on average, and 0.5 eV too high on germanium. Barriers for holes were 0.7 eV too high on average, and Al₂O₃'s and HfO₂'s on silicon 0.9 to 2.3 eV too high. Nine of the alloy channels weren't compared, SiGe among them. The channel's gap, which the barrier for electrons subtracts, is unchecked, as are the density, the permittivity and the bonds.", "properties": {}}, "caveats": ["By our own rule, a cell is partly crystallised if its cations' strongest Bragg peak is over half a perfect crystal's. Glassy ones have 0.15 to 0.4 of it, and some lie between.", "The hybrid's gaps of these glasses can miss those of real films by about 2 eV either way. Silica's is 9.9 eV against a measured 8.9 (Afanas'ev and Stesmans, 2000)."], "quench_ps": 13.8, "partly_crystallised": false, "density_g_cm3": 5.748, "optical_permittivity_zz": 4.3, "gap_ev": {"r2scan": 4.067, "hse06": 5.079, "dielectric_dependent_pbe0": 5.671, "dielectric_dependent_pbe0_with_vibrations": 5.541}, "cations": {"La": {"anions_around": 6.773, "median_bond_angstrom": 2.468}, "Zr": {"anions_around": 6.067, "median_bond_angstrom": 2.105}}, "largest_force_left_ev_angstrom": 0.062, "structure_from_learned_potential": {"lattice_angstrom": [[11.632, 0.0, 0.0], [0.0, 11.632, 0.0], [0.0, 0.0, 11.632]], "sites_fractional": [["La", 0.744, 0.4004, 0.1289], ["La", 0.7385, 0.9549, 0.3642], ["La", 0.1216, 0.9663, 0.3315], ["Zr", 0.2673, 0.8583, 0.104], ["Zr", 0.5631, 0.2912, 0.8678], ["O", 0.251, 0.0282, 0.4793], ["O", 0.5627, 0.3257, 0.1392], ["La", 0.2421, 0.8828, 0.6241], ["O", 0.8134, 0.5392, 0.8012], ["O", 0.1344, 0.1982, 0.3378], ["O", 0.3122, 0.8917, 0.2764], ["O", 0.7996, 0.4956, 0.4879], ["O", 0.2787, 0.6772, 0.1591], ["La", 0.1081, 0.0098, 0.9096], ["O", 0.7418, 0.9627, 0.9827], ["O", 0.5806, 0.1414, 0.9758], ["O", 0.6324, 0.2022, 0.329], ["O", 0.561, 0.0942, 0.5438], ["Zr", 0.1126, 0.6327, 0.183], ["O", 0.2519, 0.7476, 0.4878], ["Zr", 0.7396, 0.3448, 0.4297], ["O", 0.6523, 0.946, 0.7438], ["La", 0.2984, 0.1899, 0.0703], ["O", 0.9486, 0.0865, 0.0177], ["La", 0.6823, 0.6339, 0.3468], ["O", 0.9182, 0.0115, 0.2663], ["Zr", 0.7968, 0.8766, 0.8261], ["La", 0.4698, 0.9952, 0.8579], ["O", 0.4344, 0.1599, 0.218], ["O", 0.0316, 0.1355, 0.5689], ["O", 0.4152, 0.8475, 0.7256], ["O", 0.1476, 0.3648, 0.5398], ["O", 0.5227, 0.8612, 0.4231], ["O", 0.8546, 0.0482, 0.7776], ["O", 0.0598, 0.4538, 0.8225], ["Zr", 0.5996, 0.1441, 0.1543], ["La", 0.3363, 0.6885, 0.8474], ["O", 0.5389, 0.6368, 0.4835], ["O", 0.1346, 0.4535, 0.1591], ["O", 0.5404, 0.1574, 0.7476], ["La", 0.9288, 0.7041, 0.5024], ["O", 0.2737, 0.5197, 0.9391], ["O", 0.1812, 0.0157, 0.1167], ["O", 0.8518, 0.3246, 0.299], ["O", 0.0814, 0.8077, 0.1946], ["La", 0.909, 0.8771, 0.1099], ["La", 0.3845, 0.7065, 0.3511], ["Zr", 0.4935, 0.3217, 0.3172], ["O", 0.3623, 0.3946, 0.2296], ["O", 0.5482, 0.3638, 0.4975], ["La", 0.898, 0.414, 0.6859], ["O", 0.5382, 0.6507, 0.2067], ["O", 0.604, 0.982, 0.2125], ["La", 0.4324, 0.0294, 0.3733], ["O", 0.1574, 0.2838, 0.9705], ["O", 0.3018, 0.2076, 0.6558], ["O", 0.7512, 0.7801, 0.4711], ["O", 0.0206, 0.8859, 0.4945], ["O", 0.7652, 0.1961, 0.1094], ["Zr", 0.4755, 0.5097, 0.5853], ["Zr", 0.1834, 0.1933, 0.5195], ["Zr", 0.4646, 0.2308, 0.5953], ["O", 0.374, 0.237, 0.4351], ["O", 0.1743, 0.7122, 0.7237], ["O", 0.8836, 0.8137, 0.6879], ["O", 0.3016, 0.0798, 0.9057], ["La", 0.1987, 0.4017, 0.3406], ["Zr", 0.7948, 0.1233, 0.9496], ["La", 0.2661, 0.3666, 0.8025], ["Zr", 0.6545, 0.5902, 0.8502], ["O", 0.6398, 0.4395, 0.3107], ["O", 0.9489, 0.8536, 0.9161], ["O", 0.3382, 0.5362, 0.6934], ["O", 0.0922, 0.5935, 0.3512], ["O", 0.198, 0.8212, 0.9495], ["O", 0.923, 0.3523, 0.0491], ["O", 0.4917, 0.3684, 0.7172], ["O", 0.0926, 0.9632, 0.7235], ["O", 0.0164, 0.6074, 0.0343], ["La", 0.5839, 0.807, 0.6015], ["La", 0.0091, 0.6751, 0.8274], ["La", 0.6002, 0.7979, 0.0847], ["Zr", 0.9565, 0.9887, 0.6197], ["O", 0.5691, 0.6176, 0.7059], ["O", 0.763, 0.2626, 0.5855], ["O", 0.4239, 0.8821, 0.0313], ["O", 0.3498, 0.5123, 0.4572], ["O", 0.513, 0.6465, 0.953], ["O", 0.6299, 0.4401, 0.9422], ["La", 0.1844, 0.5763, 0.571], ["La", 0.966, 0.1992, 0.1958], ["O", 0.7646, 0.7868, 0.2182], ["La", 0.4295, 0.4978, 0.0685], ["O", 0.7377, 0.2369, 0.8265], ["Zr", 0.7054, 0.1153, 0.6689], ["Zr", 0.0636, 0.4304, 0.9973], ["O", 0.4082, 0.3179, 0.9427], ["O", 0.7216, 0.7399, 0.9093], ["O", 0.7942, 0.0214, 0.5504], ["O", 0.987, 0.5822, 0.6348]]}, "structure_after_r2scan": {"lattice_angstrom": [[11.718, -0.416, 0.174], [-0.416, 11.56, -0.02], [0.174, -0.02, 11.603]], "sites_fractional": [["La", 0.7569, 0.4061, 0.1128], ["La", 0.7451, 0.0174, 0.3884], ["La", 0.1181, 0.9588, 0.3328], ["Zr", 0.2564, 0.8532, 0.0994], ["Zr", 0.5626, 0.2941, 0.8668], ["O", 0.2484, 0.0149, 0.471], ["O", 0.5805, 0.3179, 0.1262], ["La", 0.2482, 0.8684, 0.6217], ["O", 0.8179, 0.5785, 0.8327], ["O", 0.1333, 0.1825, 0.3493], ["O", 0.3039, 0.8796, 0.2706], ["O", 0.7935, 0.5437, 0.4561], ["O", 0.2668, 0.6668, 0.1382], ["La", 0.1125, 0.0212, 0.9076], ["O", 0.7285, 0.0079, 0.9862], ["O", 0.5352, 0.1472, 0.9784], ["O", 0.6393, 0.196, 0.3176], ["O", 0.5973, 0.0978, 0.5367], ["Zr", 0.1052, 0.6146, 0.176], ["O", 0.2076, 0.7297, 0.497], ["Zr", 0.7501, 0.3791, 0.4284], ["O", 0.6598, 0.9669, 0.7381], ["La", 0.3234, 0.1831, 0.0601], ["O", 0.9655, 0.0929, 0.0348], ["La", 0.667, 0.6507, 0.3331], ["O", 0.9182, 0.0234, 0.2773], ["Zr", 0.7838, 0.905, 0.8433], ["La", 0.473, 0.9935, 0.8496], ["O", 0.4484, 0.1436, 0.207], ["O", 0.0852, 0.1239, 0.6341], ["O", 0.4116, 0.8336, 0.7372], ["O", 0.1733, 0.3468, 0.541], ["O", 0.4345, 0.8587, 0.4841], ["O", 0.8768, 0.0683, 0.7915], ["O", 0.079, 0.4308, 0.7961], ["Zr", 0.612, 0.1279, 0.135], ["La", 0.3214, 0.6828, 0.8614], ["O", 0.5257, 0.6489, 0.479], ["O", 0.1002, 0.4055, 0.1587], ["O", 0.5507, 0.164, 0.7412], ["La", 0.8947, 0.7159, 0.5325], ["O", 0.2535, 0.4966, 0.9506], ["O", 0.1853, 0.0094, 0.1139], ["O", 0.8621, 0.3381, 0.3044], ["O", 0.0642, 0.7834, 0.2003], ["La", 0.9019, 0.8806, 0.1269], ["La", 0.351, 0.6959, 0.3631], ["Zr", 0.513, 0.3096, 0.3015], ["O", 0.3713, 0.3692, 0.2234], ["O", 0.5584, 0.3753, 0.4832], ["La", 0.8856, 0.4173, 0.7483], ["O", 0.5078, 0.6561, 0.2104], ["O", 0.6097, 0.9729, 0.2214], ["La", 0.4322, 0.0174, 0.3676], ["O", 0.1624, 0.2577, 0.9555], ["O", 0.331, 0.1931, 0.6486], ["O", 0.7286, 0.8188, 0.4529], ["O", 0.0072, 0.8942, 0.4987], ["O", 0.7746, 0.2066, 0.1093], ["Zr", 0.4716, 0.5121, 0.5817], ["Zr", 0.2073, 0.1801, 0.5243], ["Zr", 0.4921, 0.231, 0.5852], ["O", 0.3973, 0.2185, 0.4299], ["O", 0.1791, 0.697, 0.7366], ["O", 0.8597, 0.8325, 0.6978], ["O", 0.3052, 0.0743, 0.8896], ["La", 0.2103, 0.3899, 0.3405], ["Zr", 0.8415, 0.1606, 0.9494], ["La", 0.2756, 0.3429, 0.7863], ["Zr", 0.6492, 0.6044, 0.8486], ["O", 0.6537, 0.4455, 0.2917], ["O", 0.925, 0.8639, 0.9332], ["O", 0.3413, 0.5309, 0.6993], ["O", 0.1329, 0.5677, 0.3367], ["O", 0.1727, 0.8113, 0.9541], ["O", 0.916, 0.3333, 0.968], ["O", 0.498, 0.3689, 0.7077], ["O", 0.0816, 0.9121, 0.7414], ["O", 0.0222, 0.5775, 0.0236], ["La", 0.5748, 0.8117, 0.6028], ["La", 0.0084, 0.7078, 0.8389], ["La", 0.5816, 0.8003, 0.0858], ["Zr", 0.9692, 0.9889, 0.6382], ["O", 0.588, 0.6169, 0.693], ["O", 0.767, 0.2983, 0.5882], ["O", 0.4094, 0.8732, 0.017], ["O", 0.3439, 0.5072, 0.4631], ["O", 0.5031, 0.6361, 0.9498], ["O", 0.6392, 0.4449, 0.9309], ["La", 0.1648, 0.5529, 0.5938], ["La", 0.9813, 0.2126, 0.2083], ["O", 0.7545, 0.7492, 0.1712], ["La", 0.4208, 0.4984, 0.0724], ["O", 0.7412, 0.2446, 0.8259], ["Zr", 0.7217, 0.1337, 0.6748], ["Zr", 0.0876, 0.4145, 0.9769], ["O", 0.4101, 0.3312, 0.9351], ["O", 0.6825, 0.7713, 0.9018], ["O", 0.8316, 0.0621, 0.5611], ["O", 0.9704, 0.585, 0.6445]]}, "run_times": ["r²SCAN and HSE06 on the channel's crystal in our DFT code (8 atoms): 227 s on 16 vCPUs (AMD EPYC).", "melt, quench and vibrations of the glass with PET-MAD, 6 runs (100 atoms): 2,197 to 2,716 s each on 4 vCPUs (AMD EPYC).", "r²SCAN relaxation of the glass in our DFT code, 6 runs (100 atoms): 167 to 1,066 s each on 16 vCPUs (AMD EPYC, Intel Xeon).", "levels of the glass in our DFT code, once with HSE06 and twice with dielectric-dependent PBE0, 6 runs (100 atoms): 274 to 711 s each on 16 vCPUs (AMD EPYC, Intel Xeon).", "melt and quench of the insulator on the channel with PET-MAD, 10 runs (212 atoms): 461 to 1,265 s each on 16 vCPUs (AMD EPYC, Intel Xeon).", "r²SCAN relaxation of the stack in our DFT code, 10 runs (212 atoms): 205 to 737 s each on 16 vCPUs (AMD EPYC, Intel Xeon)."]}